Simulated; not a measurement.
{"formula": "Sr2InNbO6", "space_group": "P2_1/c", "property": "point defect", "of": {"defect": "In on Sr's site"}, "method": {"name": "HSE06 supercell at one k-point, with the atoms held where r²SCAN left them after a search in PBEsol, and corrected for its size", "program": "VASP 6.6.1, with our DFT code for the band gap and the permittivities, and pydefect 0.10.1 for the correction", "known_error": "This sort of defect wasn't checked systematically, but donors' levels deeper than 0.1 eV were 0.3 eV from measured ones on average, and anion vacancies' 0.5 eV."}, "notes": ["Charges from +1 to −1 were calculated, in a supercell of 80 atoms whose images lie 11.5 Å apart. There, at one mean-value k-point, away from Γ, VASP relaxed twelve defect structures with PBEsol, and then, with r²SCAN, the best at each charge that the defect held. A relaxation stops, often at its first step in the second functional, once it is predicted to gain under 4 meV more in the first or 8 meV in the second, and that gain is counted. One that runs out of steps may have up to 50 meV left. The size correction (after Kumagai and Oba) uses a static permittivity of 23 to 26 by axis.", "Only the nearest neighbours are listed, so longer bonds may be left out.", "In such a compound of Nb, HSE06's gap may be too wide as well as too narrow, and the levels' depths err with it.", "The remaining notes are on the crystal's structure and ground state.", "In a wide-gap oxide of Ti, V, Nb, Ta, Mo or W, the gap in r²SCAN is typically 0 to 15% below the measured edge of absorption, by our tests."], "caution": "The crystal's structure or ground state is in some doubt; see the notes after the results.", "values": {"host_band_gap_eV": 5.28, "stable_charges": [1, -1], "transition_levels": [{"charges": "+1/-1", "above_valence_band_eV": 3.49, "below_conduction_band_eV": 1.79}]}, "structure": {"cell": {"a": 5.734, "b": 5.769, "c": 9.947, "beta": 125.29}, "sites": [["Sr", "4e", 0.2435, 0.0303, 0.7496], ["In", "2a", 0, 0, 0], ["Nb", "2d", 0.5, 0, 0.5], ["O", "4e", 0.1909, 0.206, 0.4646], ["O", "4e", 0.2579, 0.7257, 0.4623], ["O", "4e", 0.33, 0.0162, 0.2605]], "relaxed_in": "r²SCAN", "starting_structure": "a measured one from the Crystallography Open Database"}, "ground_state": {"method": "r²SCAN", "program": "our DFT code", "energy_above_hull_meV_per_atom": 0, "magnetic_order": "none"}, "notes_on_the_results": {"notes": ["VASP then ran HSE06 on three of the defect's structures and on the perfect cell, with the atoms held. Those are the states that were stable in r²SCAN or might become so, and the hybrid hasn't tested any other charge. The valence-band top is the perfect cell's highest level, moved by r²SCAN's step from its k-point to the true top, and the gap of 5.3 eV is HSE06's by our DFT code.", "As the Fermi level rises through the gap, the defect's charge goes from +1 to −1. (+1/−1) lies 3.49 eV above the valence-band top and 1.79 eV below the conduction-band bottom. It takes more than one electron at once (negative U), and there the charge 0 lies 0.35 eV higher.", "Counting from the valence-band top, the study from r²SCAN's energies, in the same gap, has (+1/−1) at 3.55 eV.", "At a charge of +1, it has 6 O at 2.12 to 2.95 Å, where Sr had 8 O at 2.52 to 2.86 Å (of which 2 O are now 3.10 to 3.13 Å away). At a charge of −1, it has 9 O at 2.57 to 3.11 Å, where Sr had 9 O at 2.52 to 3.18 Å.", "The remaining notes are on the crystal's structure and ground state.", "Learned potentials relaxed some other structures of this formula and put them higher, and DFT didn't calculate them, so one may still be lower."]}, "run_times": {"this_property": ["Our DFT code, r²SCAN single point (20 atoms, 36 k-points): 15 s on 4 vCPUs (AMD EPYC).", "Our DFT code, HSE06 single point with band energies (20 atoms, 24 k-points, bands at 5 k-points): 77 s on 16 vCPUs (AMD EPYC).", "Our DFT code, r²SCAN single point with band energies (20 atoms, 64 k-points, bands at 4 k-points): 15 s on 4 vCPUs (AMD EPYC).", "Our DFT code, r²SCAN DFPT Γ-point phonons, permittivity and Born charges with their ground state (20 atoms, 36 k-points, further k-points of its own for the field's response): 1.8 min on 16 vCPUs (Intel Xeon).", "pydefect, finite-size charge corrections, 12 runs: 2 to 3 s each on 4 vCPUs (AMD EPYC), summing to 35 s.", "Its runs, timed or not, include those on the perfect crystal, and the semilocal search for the defect's structures."]}}